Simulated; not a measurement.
{"formula": "Ti2AlN", "space_group": "P6_3/mmc", "property": "the elastic constants, and the bulk, shear and Young's moduli, in a hybrid", "method": {"name": "small strains in a hybrid, starting from the crystal as relaxed in r²SCAN0", "program": "dft", "run_in": "r²SCAN0", "as_run": ["The DFT code strained the relaxed crystal in r²SCAN0. Its stresses are corrected for a coarse k-mesh by runs of r²SCAN. r²SCAN has next to no gap there, so that correction is rough. With unscreened exchange a metal's shear constants may be further off."], "in_general": "The crystal is strained slightly along each independent direction, in the hybrid that relaxed it and its own magnetic order. Each cell's atoms are relaxed on a coarse k-mesh, and r²SCAN's change of stress on a fine one corrects for that, except in a magnetic or correlated insulator, or where a strain nearly closes r²SCAN's gap. The moduli are Hill's means at 0 K. The DFT code relaxes the crystal and each strained cell's atoms, and gives the stresses. Our own scripts combine them and fit the constants.", "caveats": ["Those differ slightly, which adds to the error of any difference between the runs, and can by itself fail a check."]}, "caution": "Some of these results are doubtful; see the notes after them.", "values": {"bulk_modulus_in_GPa": 185, "shear_modulus_in_GPa": 145, "Young's_modulus_in_GPa": 345}, "structure": {"cell": {"a": 2.953, "c": 13.547}, "sites": [["Ti", "4f", "1/3", "2/3", 0.5859], ["Al", "2c", "1/3", "2/3", 0.25], ["N", "2a", 0, 0, 0]], "relaxed_in": "r²SCAN0", "starting_structure": "a calculated one from the Materials Project"}, "notes_on_the_results": {"notes": ["The DFT code strained the relaxed crystal in r²SCAN0. Its stresses are corrected for a coarse k-mesh by runs of r²SCAN. r²SCAN has next to no gap there, so that correction is rough. With unscreened exchange a metal's shear constants may be further off.", "Elastic constants in GPa (atoms relaxed under strains of about 2%, x along a and y in the plane of a and b): C₁₁ = 390, C₁₂ = 78.4, C₁₃ = 98.9, C₃₃ = 335, C₄₄ = 146.", "A polycrystal, by Hill's mean: bulk modulus 185 GPa, shear modulus 145 GPa, Young's modulus 345 GPa, Poisson's ratio 0.19.", "With 300 k-points on the coarse mesh in place of 162, the bulk and shear moduli are 185 and 140 GPa, and single strains' stiffnesses move by up to 13%.", "Held at the hybrid's lattice and not its own, and with its atoms relaxed, r²SCAN gives a bulk modulus of 183 GPa and a shear modulus of 137 GPa."], "on_the_method": {"caveats": ["With 300 k-points on the coarse mesh in place of 162, the bulk and shear moduli are 185 and 140 GPa, and single strains' stiffnesses move by up to 13%."]}}, "run_times": {"this_calculation": ["r²SCAN relaxation in a fixed cell for the elastic constants, 5 runs (8 atoms, 2,645 k-points): from 11 s (2 steps) to 86 s (4 steps) on 16 vCPUs, summing to 3.0 min.", "r²SCAN0 relaxation in a fixed cell for the elastic constants, 4 runs (8 atoms, 162 k-points): from 74 s (4 steps) to 5.4 min (5 steps) on 16 vCPUs, summing to 11 min.", "r²SCAN single point for the elastic constants, 8 runs (8 atoms): from 8 s (162 k-points) to 17 s (300 k-points) on 4 vCPUs (Intel Xeon), summing to 1.7 min.", "r²SCAN single point for the elastic constants, 2 runs (8 atoms, 2,645 k-points): 22 s each on 4 vCPUs (Intel Xeon).", "r²SCAN single point for the elastic constants, 2 runs (8 atoms, 2,645 k-points): 21 s each on 16 vCPUs.", "r²SCAN0 single point for the elastic constants, 4 runs (8 atoms, 300 k-points): 34 s to 2.8 min each on 16 vCPUs, summing to 5.8 min.", "Together these used 5.5 vCPU-hours."]}}